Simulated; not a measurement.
{"formula": "NiTe2", "space_group": "P-3m1", "property": "Bader charges", "method": {"name": "r²SCAN+rVV10, with Bader's analysis of the density", "program": "our DFT code", "known_error": "In our tests on over 100 crystals, our DFT code's and VASP's mean charges of an element differed by 0.01 e in the median, and by about 0.3 e at most, in perchlorates, where our DFT code's match a calculation with all the electrons."}, "notes": ["A Bader charge is not an oxidation state: in a salt it's usually smaller, and in an alloy it also counts how the atoms share the space.", "Our own script averages the atoms' charges, and gives any maximum of the density on a bond between two like atoms of a non-metal or metalloid to those atoms.", "Electrons between the atoms, as in an electride, count as an atom's unless the density has a maximum there.", "The values leave out spin–orbit coupling."], "structure": {"cell": {"a": 3.85, "c": 5.288}, "sites": [["Ni", "1a", 0, 0, 0], ["Te", "2d", "1/3", "2/3", 0.2459]], "relaxed_in": "r²SCAN+rVV10", "starting_structure": "a measured one from the Crystallography Open Database"}, "values": {"mean_charges_e": {"Ni": 0.07, "Te": -0.03}, "mean_basin_volumes_Å3": {"Ni": 12.5, "Te": 27.7}}, "ground_state": {"method": "r²SCAN+rVV10", "program": "our DFT code", "energy_above_hull_meV_per_atom": 0, "magnetic_order": "none"}, "run_times": {"this_property": ["Our DFT code, r²SCAN+rVV10 single point with Bader charges (3 atoms, 3,757 k-points): 18 s on 4 vCPUs (AMD EPYC)."]}}